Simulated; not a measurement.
{"formula": "Ce3Ru4Ge13", "space_group": "P4_2mc", "property": "Bader charges", "method": {"name": "r²SCAN, with Bader's analysis of the density", "program": "our DFT code", "known_error": "In our tests on over 100 crystals, our DFT code's and VASP's mean charges of an element differed by 0.01 e in the median, and by about 0.3 e at most, in perchlorates, where our DFT code's match a calculation with all the electrons."}, "notes": ["Sites are numbered by element in the order of the structure's list, and are given only where an element's atoms differ by 0.05 e or more.", "A Bader charge is not an oxidation state: in a salt it's usually smaller, and in an alloy it also counts how the atoms share the space.", "Our own script averages the atoms' charges, and gives any maximum of the density on a bond between two like atoms of a non-metal or metalloid to those atoms.", "Electrons between the atoms, as in an electride, count as an atom's unless the density has a maximum there.", "The remaining notes are on the crystal's structure and ground state.", "r²SCAN leaves the 4f electron of trivalent Ce at the Fermi level, which can make an insulator a metal. A partly filled 4f shell has several states in r²SCAN, and a calculation can end in one that is up to 0.1 eV per atom above the lowest.", "r²SCAN can give a metal moments that are too large, or that the real one lacks, and can choose the wrong order."], "caution": "The crystal's structure or ground state is in some doubt; see the notes after the results.", "structure": {"cell": {"a": 9.041, "c": 9.049}, "sites": [["Ce", "2a", 0, 0, 0], ["Ce", "4e", 0.2517, 0.5, 0.2453], ["Ru", "8f", 0.249, 0.2516, 0.4978], ["Ge", "2c", 0, 0.5, 0.7658], ["Ge", "4d", 0.3406, 0, 0.9238], ["Ge", "4d", 0.3566, 0, 0.5284], ["Ge", "4e", 0.25, 0.5, 0.619], ["Ge", "4e", 0.3264, 0.5, 0.9038], ["Ge", "8f", 0.1538, 0.1825, 0.7466]], "relaxed_in": "r²SCAN", "starting_structure": "a calculated one from the Materials Project"}, "values": {"mean_charges_e": {"Ce": 1.5, "Ru": -0.67, "Ge": -0.14}, "charges_of_unlike_sites_e": {"Ge1": -0.1, "Ge2": -0.16, "Ge3": -0.09, "Ge4": -0.05, "Ge5": -0.23, "Ge6": -0.16}, "mean_basin_volumes_Å3": {"Ce": 19.3, "Ru": 17.9, "Ge": 18.5}}, "ground_state": {"method": "r²SCAN", "program": "our DFT code", "energy_above_hull_meV_per_atom": 68, "magnetic_order": "ferrimagnetic", "kind_of_order_is_decided_in_this_method": false}, "notes_on_the_results": {"notes": ["The remaining notes are on the crystal's structure and ground state.", "The crystal's relaxation moved far from the starting structure.", "The crystal's relaxation began in space group Pm-3n with 40 atoms in the primitive cell, and didn't keep that symmetry.", "The magnetic order is undecided, since the lowest states are too close to rank with confidence."]}, "run_times": {"this_property": ["Our DFT code, r²SCAN single point with Bader charges (40 atoms, 128 k-points, spin-polarised): 33 min on 16 vCPUs (Intel Xeon)."]}}